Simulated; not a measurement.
{"formula": "InSbS", "space_group": "C2/m", "property": "refractive index and optical absorption", "method": {"name": "r²SCAN+rVV10 by independent particles, moved to HSE06's gap, without excitons, local fields, phonons or spin–orbit coupling", "program": "dft", "known_error": "In our tests on 54 crystals with direct gaps over 1.2 eV, it missed the refractive index measured below the gap by 3% on average, while Abbe numbers were about a quarter too high, and absorption near the edge was often only half the measured."}, "notes": ["Local fields would lower the index and the absorption most for light polarised perpendicular to its layers. In our tests on four layered semiconductors, that index less the one within the layers was 0.2 to 0.6 too high, so a large birefringence may be half the real one, and a small one many times too small or of the wrong sign. If p, d or f levels of Sb form a band edge, spin–orbit coupling mixes them, which can shrink the spread between polarisations.", "The onsets share the error of HSE06's gap. In our tests on 150 semiconductors to which it gave 1 to 4 eV, HSE06 missed the measured gap by 0.3 eV on average, and was up to about 1 eV too narrow in ionic ones.", "Coordinates of k are in the reciprocal axes of the conventional cell.", "The remaining notes are on the crystal's structure and ground state.", "Without spin–orbit coupling, a narrow gap in r²SCAN+rVV10 of a compound of Sb, Te, Hg or Tl can be too wide as well as too narrow."], "caution": "Some of these results are doubtful; see the notes after them.", "values": {"refractive_index_at_long_wavelengths": 2.95, "electronic_permittivity": 8.68, "refractive_index_at_589_nm": 3.55, "refractive_index_at_589_nm_by_polarisation": {"at 4° from a": 3.21, "along b": 3.52, "nearly perpendicular to the ab plane": 3.88}, "birefringence_at_long_wavelengths": 0.289, "birefringence_at_589_nm": 0.671, "abbe_number": null, "onset_of_direct_absorption_at_1_per_μm_eV": 1.94, "onset_above_band_gap_eV": 0.53, "onset_of_direct_absorption_at_10_per_μm_eV": 2.41, "direct_absorption_at_589_nm_per_μm": 3.0, "efficiency_of_an_ideal_solar_cell_0.5_μm_thick_by_direct_absorption_percent": 16.0}, "structure": {"cell": {"a": 12.235, "b": 3.984, "c": 7.869, "beta": 112.81}, "sites": [["In", "4i", 0.1759, 0, 0.1062], ["Sb", "4i", 0.1584, 0, 0.4481], ["S", "4i", 0.3891, 0, 0.1122]], "relaxed_in": "r²SCAN+rVV10", "starting_structure": "a calculated one from the Alexandria database"}, "ground_state": {"method": "r²SCAN+rVV10", "program": "dft", "energy_above_hull_meV_per_atom": 42, "magnetic_order": "none"}, "notes_on_the_results": {"notes": ["Every transition is moved up by 0.34 eV, which makes the least direct gap 1.89 eV, as in HSE06. The band gap in HSE06 is 1.41 eV, and without phonons nothing is absorbed between the two.", "The transition across r²SCAN+rVV10's least direct gap, at a point near k = (0.48, 0, 0.17), is allowed: its Kane energy 2|p|²/m is 2.6 eV, as a mean over polarisations. Another strong transition lies only 0.12 eV higher, and isn't counted.", "Some polarisation reaches 1 per μm at 1.89 eV, and at 2.16 eV all of them do, a spread of 0.26 eV.", "Up to 9 eV, the mean ε₂, smoothed, has a peak of 14 at 4.7 eV.", "Light of 589 nm lies above the direct gap, so the index there is the real part of a complex one, which we haven't tested and which can change fast with the wavelength. The mean index rises by 0.2183 from 656 to 486 nm, for an Abbe number of 11.7, which doesn't count, since the crystal absorbs at or near those wavelengths.", "Sunlight (AM1.5G) offers 32.5 mA/cm² above the band gap of 1.41 eV, of which a film 500 nm thick on a mirror, with no reflection at its front, absorbs 15.9. With only the radiative loss of a perfect absorber with that gap, a film's efficiency would be 16.0%. That counts only direct absorption. With so indirect a gap a real film also absorbs with a phonon's help, as silicon does, and could be far more efficient.", "Spin–orbit coupling, which is left out, narrows the least direct gap by 0.17 eV, and may move the onsets by as much. The absorption at 589 nm could then be much stronger."]}, "run_times": {"this_property": ["HSE06 single point with band energies (6 atoms, 108 k-points, bands at 5 k-points): 51 s on 16 vCPUs (AMD EPYC).", "r²SCAN+rVV10 single point with independent-particle optics, 2 runs (6 atoms, 108 k-points): 20 s (1 k-point for the optics, 12 empty bands) and 3.3 min (32 empty bands) on 4 vCPUs.", "Together these used 28 vCPU-minutes."]}}